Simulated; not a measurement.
{"material": "amorphous Nb₆₁Si₂₆Zr₁₃ oxide", "nominal_atomic_percent": {"Nb": 18.46, "O": 69.74, "Si": 7.87, "Zr": 3.93}, "how_its_cells_were_made": "The learned potential PET-MAD-S 1.6 cooled 6 melts of about 99 atoms (starting temperature 3500 to 4400 K) at 77 to 97 K/ps, with its pressure corrected to DFT's, to 45% of their starting temperature, and then to 300 K in a few ps. VASP, in r²SCAN+rVV10 without spin, then relaxed each glass's atoms and volume at 0 K. Springs kept the hot anions from pairing. So fast a quench leaves more disorder than a real glass has, and the composition may really crystallise or unmix.", "cells": 6, "density": {"method": "The volume that VASP's r²SCAN+rVV10 gave after the learned potential's quench.", "known_error": "It was 4% from the measured density (root mean square) in 45 oxide glasses and dense films.", "caution": "Some of these results are doubtful; see the notes after them.", "g_per_cm3": 3.85, "notes_on_the_results": {"caution": ["In cell 5, 7.8% of the volume lies over 2.2 Å from any atom, where another cell of this glass has 1%. Such holes can put the density, the conductivity and the dielectric constants far under a dense film's."]}}, "thermal_conductivity": {"method": "Calculated by the harmonic theory of Allen and Feldman, in r²SCAN+rVV10 without spin, by our plane-wave PAW DFT code. That relaxed each cell's atoms again at its volume, to 0.003 eV/Å, and found its force constants by perturbation theory, at 500 eV and Γ. They were interpolated to 4×4×4 wavevectors, with the long-ranged forces of the Born charges. A mode's diffusivity sums its couplings to the others by the heat flux, and we gave that sum's delta function a Gaussian's standard deviation of 1.2 meV, which is four spacings of the lower half of the modes. The modes have Bose–Einstein statistics, and the structure is frozen at every temperature. Anharmonicity, the long free paths of sound waves, any electrons' heat and a film's interfaces are left out.", "known_error": "It usually reads low, and it failed its check on films. For about 55 bulk oxide glasses at room temperature, it gave a median 0.8 of the measured value, and 0.65 to 1.1 for eight in ten. About a quarter of those were measured as diffusivities, which we multiplied by our own heat capacities. For 19 oxide and nitride films the median was 0.8 too, but that range was 0.5 to 1.6, and it predicted the changes between one laboratory's films no better than assuming none. In–Zn and In–Ga–Zn oxides read 0.45 to 0.75, and no oxide of Hf or Zr could be checked. Other temperatures are nearly unchecked, and the cold values can be much lower still, as Si₃N₄'s was at 100 K.", "numerical_tests": "In tests on three to fourteen oxide cells each, other k-points, a higher cutoff or HSE06 moved the value at 300 K by under 2%. Twice the atoms moved Al₂O₃'s by 2%, and SiO₂'s by −1 ± 8%. VASP's force constants, with our own sum, agreed within 3% in two cells.", "at_300_k_w_per_m_k": 0.728, "its_standard_error_over_the_cells": 0.03, "by_cell_at_300_k_w_per_m_k": {"1": 0.713, "2": 0.808, "3": 0.834, "4": 0.692, "5": 0.619, "6": 0.704}, "thermal_diffusivity_at_300_k_mm2_per_s": 0.366, "by_temperature_w_per_m_k": {"100 K": 0.381, "150 K": 0.513, "200 K": 0.607, "250 K": 0.676, "300 K": 0.728, "400 K": 0.799, "500 K": 0.842, "600 K": 0.869}}, "minimum_thermal_conductivity": {"method": "Cahill and Pohl's formula, for comparison, with the speeds of sound from Voigt's averages of VASP's r²SCAN+rVV10 elastic constants. For those a learned potential proposed how the ions follow a strain.", "known_error": "For about 75 oxides and nitrides, the value at 300 K was a median 1.0 times the measured one, and 0.7 to 1.6 for eight in ten. Such cells' Young's moduli average about a fifth under the measured ones, so the speeds are probably a tenth low.", "longitudinal_and_transverse_speeds_km_per_s": [4.74, 2.68], "at_300_k_w_per_m_k": 0.85, "at_high_temperature_w_per_m_k": 0.94}, "thermodynamics": {"method": "Our harmonic sums over the same r²SCAN+rVV10 modes of our DFT code, at constant volume.", "known_error": "They weren't checked against measurements. They leave out anharmonicity, expansion, the glass transition and the configurational entropy.", "heat_capacity_j_per_g_k": {"100 K": 0.209, "150 K": 0.316, "200 K": 0.4, "250 K": 0.466, "300 K": 0.516, "400 K": 0.585, "500 K": 0.628, "600 K": 0.655}, "vibrational_entropy_at_300_k_j_per_k_and_mole_of_atoms": 18.3, "zero_point_energy_mev_per_atom": 79.0}, "vibrations": {"method": "Our sums over the same harmonic r²SCAN+rVV10 modes and Allen–Feldman diffusivities of our DFT code, with the cells pooled. A participation ratio is 1 where all atoms share a mode's energy equally.", "known_error": "They weren't checked against measurements. In four cells of various glasses, VASP's wavenumbers agreed within about 5 cm⁻¹ (root mean square). So small a cell describes the lowest band poorly, and overstates a localised mode's participation ratio.", "columns": ["per cent of the modes", "their mean diffusivity in mm²/s", "per cent of the conductivity at 300 K", "their mean participation ratio at Γ", "per cent of the infrared intensity at Γ, by the Born charges of every cell"], "by_wavenumber_per_cm": {"0 to 100": [8.6, 0.666, 21.8, 0.34, 0.7], "100 to 200": [15.9, 0.456, 26.9, 0.42, 4.1], "200 to 300": [16.8, 0.356, 20.6, 0.44, 10.1], "300 to 400": [14.1, 0.269, 11.8, 0.39, 11.7], "400 to 500": [11.2, 0.204, 6.2, 0.3, 11.2], "500 to 600": [8.3, 0.206, 3.8, 0.22, 14.7], "600 to 700": [7.3, 0.282, 3.7, 0.23, 15.0], "700 to 800": [4.6, 0.354, 2.4, 0.22, 10.9], "800 to 900": [4.3, 0.286, 1.4, 0.17, 8.3], "900 to 1000": [4.8, 0.222, 0.9, 0.15, 7.1], "1000 to 1100": [3.6, 0.216, 0.5, 0.1, 5.3], "1100 to 1200": [0.6, 0.067, 0.0, 0.04, 0.9]}}, "dielectric_response": {"method": "Perturbation theory in r²SCAN+rVV10 by our DFT code, on a shifted 2×2×2 mesh, with the ions' part from the harmonic modes at Γ. One soft mode can dominate that part in a cell, so these are medians over every cell.", "known_error": "These weren't themselves checked against measurements. In 356 oxide cells both constants were a median 2% above those of a method in VASP, whose static constant erred by about 25% against measured oxides. That one was 1.6 to 1.8 times too high for five of nine films with much La or Zr, and only 0.4 to 0.6 of the four highest measured constants, those of Nb₂O₅, SrTa₂O₆, LaLuO₃ and a bismuth borate.", "electronic_dielectric_constant": 3.77, "static_dielectric_constant": 16.3, "mean_born_charges_e": {"Nb": 5.75, "O": -2.26, "Si": 4.0, "Zr": 5.3}}, "run_times": ["r²SCAN+rVV10 relaxation, perturbation theory with a field and Allen–Feldman sums in our DFT code, 6 runs (96 to 103 atoms): 499 to 971 s each on 16 vCPUs (AMD EPYC)."]}